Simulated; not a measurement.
{"formula": "MnCo4Ge6", "space_group": "I-42m", "property": "surface energy and work function", "of": {"face": "(1 0 1)", "termination": "half a plane of MnGe, with Ge at 0.64 Å beneath it as cut"}, "method": {"name": "r²SCAN on a slab", "program": "dft", "known_error": "In our r²SCAN tests on four faces of Fe and Ni, work functions were 0.25 to 1.0 eV too low, and Fe's mean surface energy matched measurement; other magnets' are untested."}, "notes": ["The slab was started in the crystal's magnetic order, and no other was tried at the face.", "The surface stress is rough: in our test on one face of a metal, it went from 0.8 to 1.9 N/m with the mesh and the thickness.", "The moments are sizes, for each element's outermost atoms, however deep those lie. Each is within a sphere whose radius is about 0.4 of its atom's shortest bond, so a change in that bond at the face changes the value by that alone.", "The cut leaves half of one plane on each side, and a face that ends in a whole plane can have very different values.", "The slab is bare and stoichiometric. A learned potential (PET-OMat) chose its cut and starting positions, from which r²SCAN relaxed it. A reconstruction may have been missed, and no other thickness was tried.", "The remaining notes are on the crystal's structure and ground state.", "r²SCAN puts the magnetic metals Cr, Fe and Co too low in energy beside many of their compounds, so one that has been made can seem unstable, most of all where that element is among its competing phases.", "r²SCAN can give a metal moments that are too large, or that the real one lacks, and can choose the wrong order."], "caution": "The crystal's structure or ground state is in some doubt; see the notes after the results.", "structure": {"cell": {"a": 6.077, "c": 8.584}, "sites": [["Mn", "2a", 0, 0, 0], ["Co", "8i", 0.1829, 0.1829, 0.4226], ["Ge", "4c", 0, 0.5, 0], ["Ge", "8i", 0.1628, 0.1628, 0.7082]], "relaxed_in": "r²SCAN", "starting_structure": "a calculated one from the Alexandria database", "slab": {"atoms": 66, "thickness_A": 14.9, "surface_cell": {"a": 6.08, "b": 10.52, "gamma": 90.0}}}, "values": {"surface_energy_J_per_m2": 1.43, "work_function_eV": 4.36, "tensile_surface_stress_averaged_over_directions_N_per_m": 0.7, "outer_atoms_move_out_from_slab_middle_A": {"Ge": -0.26, "Mn": -0.25}, "moment_within_spheres_of_topmost_atoms_μB": {"Mn": 4.1}, "their_moment_within_spheres_in_the_crystal_μB": {"Mn": 4.27}}, "ground_state": {"method": "r²SCAN", "program": "dft", "energy_above_hull_meV_per_atom": 66, "magnetic_order": "ferromagnetic", "kind_of_order_is_decided_in_this_method": false}, "notes_on_the_results": {"notes": ["The cut breaks 12.5 Co–Ge (2.27 to 2.32 Å), 9.4 Mn–Ge (2.87 to 3.04 Å) and 6.3 Mn–Co (2.81 Å) bonds per nm², besides 6.3 Mn–Ge (3.40 Å) contacts, for the two new faces together.", "Another cut of this face gives 1.57 J/m², as the mean of its two sides.", "Another cut of this face gives 1.59 J/m².", "The remaining notes are on the crystal's structure and ground state.", "The magnetic order is undecided, since the lowest states are too close to rank with confidence."]}, "run_times": {"this_property": ["The learned potential PET-OMat, first guess at the structure, which DFT may not use (11 atoms): 12 s on 4 vCPUs (Intel Xeon).", "The learned potential PET-OMat, screening and relaxations of candidate slabs, 4 runs (at most 96 atoms): from 70 s (1 face) to 5.7 min (12 faces) on 16 vCPUs, summing to 9.7 min.", "r²SCAN relaxation in a fixed cell, 5 runs (spin-polarised, cell with vacuum): from 4.4 min (33 atoms, 36 k-points, 11 steps) to 21 min (66 atoms, 24 k-points, 7 steps) on 16 vCPUs (Intel Xeon), summing to 55 min.", "r²SCAN single point, 8 runs (spin-polarised): from 85 s (11 atoms, 1,134 k-points) to 12 min (66 atoms, 54 k-points, cell with vacuum) on 16 vCPUs (Intel Xeon), summing to 44 min.", "r²SCAN single point (11 atoms, 1,296 k-points, spin-polarised): 3.6 min on 4 vCPUs (AMD EPYC 9R45).", "Together these used 29 vCPU-hours.", "These runs were for 5 cuts of its faces together."]}}